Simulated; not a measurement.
{"formula": "Sr3Ca13", "space_group": "Amm2", "property": "electric field gradients and quadrupole couplings", "method": {"name": "r²SCAN", "program": "dft", "known_error": "In our tests on 74 crystals, none a known magnet or with a U, 83 quadrupole couplings lay typically 10% from the measured ones, but small ones can be far off, and in four salts with nearly degenerate d orbitals Fe's Mössbauer splittings were mostly 1.6 to 3 times too large."}, "notes": ["The gradients are for atoms at rest. Vzz is the tensor's principal value of largest size. A coupling is the size of eQVzz/h, for the isotope's tabulated quadrupole moment Q (Stone, IAEA, INDC(NDS)-0833, 2021). A site's number counts its element's sites in the structure's order."], "caution": "Some of these results are doubtful; see the notes after them.", "values": {"sites": {"Sr1": {"Vzz_1e21_V_per_m2": -1.11, "asymmetry": 0.63, "isotope": "87Sr", "quadrupole_coupling_size_MHz": 8.22, "highest_NQR_line_MHz": 1.32}, "Sr2": {"Vzz_1e21_V_per_m2": 1.53, "asymmetry": 0.91, "isotope": "87Sr", "quadrupole_coupling_size_MHz": 11.3, "highest_NQR_line_MHz": 1.75}, "Ca1": {"Vzz_1e21_V_per_m2": 0.32, "asymmetry": 0.95, "Vzz_axis": "along c", "isotope": "43Ca", "quadrupole_coupling_size_MHz": 0.318, "highest_NQR_line_MHz": 0.061}, "Ca2": {"Vzz_1e21_V_per_m2": -0.74, "asymmetry": 0.51, "Vzz_axis": "along b", "isotope": "43Ca", "quadrupole_coupling_size_MHz": 0.73, "highest_NQR_line_MHz": 0.152}, "Ca3": {"Vzz_1e21_V_per_m2": -0.48, "asymmetry": 0.65, "Vzz_axis": "along b", "isotope": "43Ca", "quadrupole_coupling_size_MHz": 0.472, "highest_NQR_line_MHz": 0.097}, "Ca4": {"Vzz_1e21_V_per_m2": 0.32, "asymmetry": 0.61, "Vzz_axis": "at 14° to its shortest bond (to Ca)", "isotope": "43Ca", "quadrupole_coupling_size_MHz": 0.316, "highest_NQR_line_MHz": 0.065}, "Ca5": {"Vzz_1e21_V_per_m2": -0.4, "asymmetry": 0.83, "Vzz_axis": "at 77° to its shortest bond (to Sr)", "isotope": "43Ca", "quadrupole_coupling_size_MHz": 0.396, "highest_NQR_line_MHz": 0.079}, "Ca6": {"Vzz_1e21_V_per_m2": -0.34, "asymmetry": 0.79, "Vzz_axis": "at 62° to its shortest bond (to Ca)", "isotope": "43Ca", "quadrupole_coupling_size_MHz": 0.34, "highest_NQR_line_MHz": 0.068}, "Ca7": {"Vzz_1e21_V_per_m2": -0.28, "asymmetry": 0.18, "Vzz_axis": "at 45° to its shortest bond (to Ca)", "isotope": "43Ca", "quadrupole_coupling_size_MHz": 0.272, "highest_NQR_line_MHz": 0.058}}}, "structure": {"cell": {"a": 8.04, "b": 13.053, "c": 13.89}, "sites": [["Sr", "2a", 0, 0, 0], ["Sr", "4c", 0.2526, 0, 0.2574], ["Ca", "2a", 0, 0, 0.5084], ["Ca", "2b", 0.5, 0, 0.0006], ["Ca", "2b", 0.5, 0, 0.508], ["Ca", "4c", 0.2509, 0, 0.7507], ["Ca", "4d", 0, 0.2474, 0.8352], ["Ca", "4e", 0.5, 0.2433, 0.8384], ["Ca", "8f", 0.2519, 0.2465, 0.5862]], "relaxed_in": "r²SCAN", "starting_structure": "a calculated one from the Alexandria database"}, "ground_state": {"method": "r²SCAN", "program": "dft", "energy_above_hull_meV_per_atom": 0, "magnetic_order": "ferromagnetic", "kind_of_order_is_decided_in_this_method": false}, "notes_on_the_results": {"notes": ["The run for the nuclei lost most of the crystal's weak moments, so its values aren't those of the magnetic state.", "At Ca1, a coarser mesh of k-points changes the gradient by 11%.", "At Ca3, a coarser mesh of k-points changes the gradient by 10%.", "At Ca4, a coarser mesh of k-points changes the gradient by 14%.", "At Ca5, a coarser mesh of k-points changes the gradient by 7%.", "At Ca6, a coarser mesh of k-points changes the gradient by 10%.", "At Ca7, a coarser mesh of k-points changes the gradient by 10%.", "At Sr1 and Sr2, a coarser mesh of k-points may change the gradient by up to a quarter, or by 0.04 × 10²¹ V/m² where it is small.", "Where the asymmetry is near 1, Vzz's sign and axis say little.", "The remaining notes are on the crystal's structure and ground state.", "The magnetic order is undecided, since a rougher run with opposed spins, which are slight within the atomic spheres, ended near or below parallel spins and wasn't followed up. DFT often gives a metal weak moments that the real one lacks, so this one's may not be real."]}, "run_times": {"this_property": ["r²SCAN single point with electric field gradients, 2 runs (16 atoms, spin-polarised): 8.1 min (250 k-points) and 11 min (120 k-points) on 16 vCPUs."]}}